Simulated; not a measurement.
{"formula": "Cs2HgSn3S8", "space_group": "P2_12_12_1", "property": "relaxed structure and ground state", "method": {"name": "PBE", "program": "VASP 6.6.1", "in_general": "The crystal is relaxed with density functional theory in VASP, a plane-wave PAW code, using PBE, a GGA functional, with spin. DFT starts from a learned potential's guess (PET-MAD or PET-OMat) where that lies near the starting structure, and from the starting structure too where the guess goes far. A few collinear magnetic orders are tried wherever a moment survives, and the relaxation keeps the starting symmetry unless such an order lowers it. All this is at 0 K, for perfectly ordered crystals, without zero-point energy, spin–orbit coupling, a Hubbard U or long-range dispersion forces. VASP gives the energies, forces and stresses, and our own optimiser moves the atoms and the cell, with the stress corrected for the finite cutoff."}, "values": {"volume_Å3_per_atom": 34.86, "density_g_per_cm3": 3.67, "formation_energy_eV_per_atom": -0.623, "band_gap_eV": 1.81, "least_direct_gap_eV": 1.81, "magnetic_order": "none"}, "structure": {"cell": {"a": 7.892, "b": 13.503, "c": 18.317}, "sites": [["Cs", "4a", 0.2291, 0.2087, 0.1601], ["Cs", "4a", 0.2452, 0.1429, 0.5574], ["Hg", "4a", 0.0295, 1.0035, 0.3509], ["Sn", "4a", 0.0209, 0.476, 0.6514], ["Sn", "4a", 0.2294, 0.4415, 0.9839], ["Sn", "4a", 0.2294, 0.4561, 0.3192], ["S", "4a", -0.007, 0.0886, 0.7417], ["S", "4a", 0.0114, 0.5981, 0.5502], ["S", "4a", 0.0235, 0.8944, 0.2329], ["S", "4a", 0.0291, 0.8876, 0.4641], ["S", "4a", 0.2238, 0.8723, 0.8538], ["S", "4a", 0.2298, 0.6223, 0.1549], ["S", "4a", 0.2369, 0.6156, 0.9431], ["S", "4a", 0.2337, 0.6291, 0.3611]], "relaxed_in": "PBE", "starting_structure": "a measured one from the Crystallography Open Database", "before_relaxation": {"space_group": "P2_12_12_1", "cell": {"a": 7.667, "b": 12.341, "c": 17.901}, "sites": [["Cs", "4a", 0.2379, 0.1837, 0.1593], ["Cs", "4a", 0.2458, 0.1368, 0.5541], ["Hg", "4a", 0.0301, 0.9951, 0.3503], ["Sn", "4a", 0.0148, 0.4811, 0.6516], ["Sn", "4a", 0.231, 0.4269, 0.9842], ["Sn", "4a", 0.2344, 0.4534, 0.3196], ["S", "4a", 0.0041, 0.0988, 0.7388], ["S", "4a", 0.0041, 0.6121, 0.5509], ["S", "4a", 0.0246, 0.8854, 0.2294], ["S", "4a", 0.0326, 0.871, 0.4628], ["S", "4a", 0.2288, 0.8666, 0.854], ["S", "4a", 0.231, 0.6222, 0.1593], ["S", "4a", 0.2383, 0.6161, 0.9473], ["S", "4a", 0.2402, 0.6425, 0.3586]]}}, "measured": ["Measured at an unlisted temperature: a = 7.667 Å, b = 12.341 Å and c = 17.901 Å (Morris et al., Chemistry of Materials, 2013; COD 4001814). The relaxed volume is 15.2% larger. In the measured cell, the relaxed fractional coordinates put the farthest atom 0.32 Å from its measured place. One Cs atom's nearest Cs in the measured crystal lies at 4.38 Å, and in the relaxed one those two lie 5.11 Å apart. Either the calculation or the measurement may be at fault, since published coordinates are often much less sure than the cell."], "notes_on_the_results": {"notes": ["Relaxed Cs₂HgSn₃S₈: space group P2_12_12_1, 56 atoms in the primitive cell, 34.86 Å³ per atom, 3.67 g/cm³", "Neighbours: Cs1 has 8 S at 3.73 to 4.39 Å [1 more S at 4.55 Å]. Cs2 has 9 S at 3.64 to 4.35 Å [1 more S at 5.09 Å]. Hg has 4 S (1 at 2.57, 2 at 2.60 and 1 at 2.62 Å) [HgS₄ tetrahedron, angles 101 to 114°]. Sn1, Sn2 and Sn3 have 4 S at 2.36 to 2.48 Å [SnS₄, with angles of 95 to 118°]. S1 and S2 have 2 Sn at 2.44 to 2.48 Å (100 to 102° apart) and 2 Cs at 3.88 to 4.35 Å. S3 and S5 have 1 Sn at 2.36 to 2.39 Å, 1 Hg at 2.57 to 2.62 Å (Sn–S–Hg 99 to 103°) and 2 Cs at 3.73 to 3.75 Å. S4 has 1 Sn at 2.37 Å, 1 Hg at 2.60 Å (Sn–S–Hg 98°) and 3 Cs (1 at 3.89, 1 at 4.21 and 1 at 4.27 Å). S6 has 1 Sn at 2.38 Å, 1 Hg at 2.60 Å (Sn–S–Hg 108°) and 1 Cs at 3.64 Å. S7 has 2 Sn at 2.47 and 2.48 Å (85° apart) and 3 Cs (1 at 3.82, 1 at 3.88 and 1 at 4.10 Å). S8 has 2 Sn at 2.46 Å (85° apart) and 2 Cs at 3.83 and 4.39 Å. The shortest Sn–Sn distance is 3.33 Å and Hg–Sn 3.75 Å.", "Formation energy: −0.623 eV per atom, from bcc Cs (space group Im-3m), simple cubic Hg (space group Pm-3m, not its usual form), grey Sn (space group Fd-3m) and orthorhombic S₈ (space group Fddd).", "Magnetism: no moments survive from a start with parallel spins.", "Band gap (PBE): 1.81 eV, direct, at Γ. The valence bands are as high at a point near k = (0.33, 0, 0), to within 0.01 eV. Here k is in the reciprocal axes of the conventional cell."]}, "run_times": {"this_calculation": ["The learned potential PET-MAD, first guess at the structure, which DFT may not use (56 atoms): 11 s on 4 vCPUs (Intel Xeon).", "VASP, PBE single point, 2 runs (56 atoms): 15 min (4 k-points, spin-polarised, light settings) and 25 min (12 k-points) on 32 vCPUs (AMD EPYC).", "The learned potential PET-OMat, finite-difference Hessian to precondition DFT's relaxation, 2 runs (56 atoms): 15 to 23 s each on 4 vCPUs.", "VASP, PBE relaxation, 2 runs (56 atoms, 4 k-points): 43 min (3 steps) and 74 min (8 steps) on 32 vCPUs (AMD EPYC).", "VASP, PBE single point with band energies (56 atoms, 6 k-points, bands at 50 k-points): 80 min on 32 vCPUs (AMD EPYC).", "Together these used 126 vCPU-hours."]}}